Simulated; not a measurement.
{"formula": "K2NaLaBr6", "space_group": "P2_1/c", "property": "band gap", "method": {"name": "HSE06, without phonons or spin–orbit coupling, but for the values that name the coupling", "program": "dft"}, "notes": ["The change that spin–orbit coupling makes to the gap is from HSE06 made self-consistent with it.", "Coordinates of k are in the reciprocal axes of the conventional cell."], "structure": {"cell": {"a": 7.494, "b": 8.16, "c": 13.121, "beta": 123.16}, "sites": [["K", "4e", 0.2098, 0.0907, 0.7459], ["Na", "2a", 0, 0, 0], ["La", "2d", 0.5, 0, 0.5], ["Br", "4e", 0.1213, 0.1888, 0.4408], ["Br", "4e", 0.2586, 0.6925, 0.4385], ["Br", "4e", 0.3721, 0.0375, 0.2468]], "relaxed_in": "r²SCAN+rVV10", "starting_structure": "a calculated one from the Alexandria database"}, "values": {"band_gap_eV": 5.77, "gap_type": "indirect, but nearly direct", "valence_top_at": "Γ", "conduction_bottom_at": "zone-boundary point k = (0.5, 0, 0)", "least_direct_gap_eV": 5.78, "least_direct_gap_at": "Γ", "band_gap_with_spin_orbit_eV": 5.59, "gap_type_with_spin_orbit": "indirect", "conduction_bottom_with_spin_orbit_at": "zone-boundary point k = (0.5, 0.5, −0.5)", "least_direct_gap_with_spin_orbit_eV": 5.62}, "ground_state": {"method": "r²SCAN+rVV10", "program": "dft", "energy_above_hull_meV_per_atom": 43, "band_gap_eV": 4.61, "magnetic_order": "none"}, "notes_on_the_results": {"on_the_method": {"known_error": "In our tests on ten ionic halides to which it gave 4 to 6 eV, HSE06 was 1.1 to 2.6 eV narrower than the measured band gap."}}, "run_times": {"this_property": ["HSE06 single point with band energies (20 atoms, 8 k-points, bands at 6 k-points): 25 s on 16 vCPUs (Intel Xeon).", "r²SCAN+SOC single point with band energies (20 atoms, 12 k-points, with a search for the band edges over many further k-points): 12 s on 16 vCPUs (AMD EPYC).", "HSE06+SOC single point with band energies (20 atoms, 8 k-points, bands at 1 k-point): 98 s on 32 vCPUs (Intel Xeon).", "r²SCAN single point (20 atoms, 18 k-points): 10 s on 4 vCPUs (Intel Xeon).", "r²SCAN single point (20 atoms, 60 k-points): 11 s on 16 vCPUs (Intel Xeon).", "r²SCAN single point with band energies, 2 runs (20 atoms, 18 k-points): 15 s (bands at 30 k-points) and 36 s (bands at 69 k-points) on 16 vCPUs (Intel Xeon).", "Together these used 79 vCPU-minutes."]}}